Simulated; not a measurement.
{"series": "Responses to fields and strains: AlN with n B on cation sites and n La on cation sites, in a cell of 48 formula units, stress-free", "what_changes": "the number n", "about": "These values are gathered from the members' own records, and the series may have further members that aren't given here. A pair of members is compared in the methods that have both. The methods disagree on it if two put it in opposite orders, each by more than any stated margin, and it's otherwise too close to tell if one is within that margin. Signs are counted likewise. A percentage is null where the mean size is within the margin. Agreement between methods doesn't show that they're right.", "quantities": [{"quantity": "the wurtzite phase's static permittivity along c", "methods_and_checks": ["DFT, for one domain at 0 K, from structures that the learned potential PET-MAD proposed. Each functional has its own relaxations. Against measurements, the static permittivity of stress-free cells in r²SCAN+rVV10 had errors of −35 to +15% (9 values) in AlN and its alloys."], "members": [{"member": "n = 0 (Al48N48)", "r²SCAN+rVV10": 9.15, "r²SCAN": 9.17, "PBEsol": 9.79, "LDA": 9.53, "HSE06": 9.15}, {"member": "n = 2 (Al44B2La2N48)", "r²SCAN+rVV10": 10.6, "r²SCAN": 10.63, "PBEsol": 11.24, "LDA": 10.99, "HSE06": 10.43}, {"member": "n = 4 (Al40B4La4N48)", "r²SCAN+rVV10": 11.51, "r²SCAN": 11.55, "PBEsol": 12.28, "LDA": 12.0, "HSE06": 11.3}, {"member": "n = 6 (Al36B6La6N48)", "r²SCAN+rVV10": 13.73, "r²SCAN": 13.81, "PBEsol": 14.69, "LDA": 14.4, "HSE06": 13.49}, {"member": "n = 8 (Al32B8La8N48)", "note": "No value in r²SCAN+rVV10. It stayed polar, but distorted past our own limit of 0.40 Å rms."}], "agreement": {"margin": 0.05, "all methods": {"on_each_member's_sign": {"agree": 4, "disagree": 0}, "on_each_pair's_order": {"agree": 6, "disagree": 0}}, "r²SCAN against r²SCAN+rVV10": {"on_each_member's_sign": {"agree": 4, "disagree": 0}, "on_each_pair's_order": {"agree": 6, "disagree": 0}, "mean_difference": 0.0425, "mean_absolute_difference_as_percent_of_the_mean_size": 0.4, "mean_absolute_difference_in_changes_between_members_as_percent_of_their_mean_size": 1.3}, "PBEsol against r²SCAN+rVV10": {"on_each_member's_sign": {"agree": 4, "disagree": 0}, "on_each_pair's_order": {"agree": 6, "disagree": 0}, "mean_difference": 0.752, "mean_absolute_difference_as_percent_of_the_mean_size": 6.7, "mean_absolute_difference_in_changes_between_members_as_percent_of_their_mean_size": 7.4}, "LDA against r²SCAN+rVV10": {"on_each_member's_sign": {"agree": 4, "disagree": 0}, "on_each_pair's_order": {"agree": 6, "disagree": 0}, "mean_difference": 0.482, "mean_absolute_difference_as_percent_of_the_mean_size": 4.3, "mean_absolute_difference_in_changes_between_members_as_percent_of_their_mean_size": 6.6}, "HSE06 against r²SCAN+rVV10": {"on_each_member's_sign": {"agree": 4, "disagree": 0}, "on_each_pair's_order": {"agree": 6, "disagree": 0}, "mean_difference": -0.155, "mean_absolute_difference_as_percent_of_the_mean_size": 1.4, "mean_absolute_difference_in_changes_between_members_as_percent_of_their_mean_size": 5.2}}}, {"quantity": "the wurtzite phase's e33, in C/m²", "methods_and_checks": ["DFT, for one domain at 0 K, from structures that the learned potential PET-MAD proposed. Each functional has its own relaxations. Against measurements, the constants e of stress-free cells in r²SCAN+rVV10 had errors of −13 to +24% (14 values) in AlN and its alloys."], "members": [{"member": "n = 0 (Al48N48)", "r²SCAN+rVV10": 1.51, "r²SCAN": 1.46, "PBEsol": 1.59, "LDA": 1.64, "HSE06": 1.53}, {"member": "n = 2 (Al44B2La2N48)", "r²SCAN+rVV10": 1.57, "r²SCAN": 1.52, "PBEsol": 1.64, "LDA": 1.72, "HSE06": 1.57}, {"member": "n = 4 (Al40B4La4N48)", "r²SCAN+rVV10": 1.68, "r²SCAN": 1.65, "PBEsol": 1.75, "LDA": 1.8, "HSE06": 1.69}, {"member": "n = 6 (Al36B6La6N48)", "r²SCAN+rVV10": 1.65, "r²SCAN": 1.6, "PBEsol": 1.72, "LDA": 1.8, "HSE06": 1.64}, {"member": "n = 8 (Al32B8La8N48)", "note": "No value in r²SCAN+rVV10. It stayed polar, but distorted past our own limit of 0.40 Å rms."}], "agreement": {"margin": 0.015, "all methods": {"on_each_member's_sign": {"agree": 4, "disagree": 0}, "on_each_pair's_order": {"agree": 5, "disagree": 0, "too_close_to_tell": 1}}, "r²SCAN against r²SCAN+rVV10": {"on_each_member's_sign": {"agree": 4, "disagree": 0}, "on_each_pair's_order": {"agree": 6, "disagree": 0}, "mean_difference": -0.045, "mean_absolute_difference_as_percent_of_the_mean_size": 2.8, "mean_absolute_difference_in_changes_between_members_as_percent_of_their_mean_size": 10.2}, "PBEsol against r²SCAN+rVV10": {"on_each_member's_sign": {"agree": 4, "disagree": 0}, "on_each_pair's_order": {"agree": 6, "disagree": 0}, "mean_difference": 0.0725, "mean_absolute_difference_as_percent_of_the_mean_size": 4.5, "mean_absolute_difference_in_changes_between_members_as_percent_of_their_mean_size": 5.1}, "LDA against r²SCAN+rVV10": {"on_each_member's_sign": {"agree": 4, "disagree": 0}, "on_each_pair's_order": {"agree": 5, "disagree": 0, "too_close_to_tell": 1}, "mean_difference": 0.138, "mean_absolute_difference_as_percent_of_the_mean_size": 8.6, "mean_absolute_difference_in_changes_between_members_as_percent_of_their_mean_size": 18.6}, "HSE06 against r²SCAN+rVV10": {"on_each_member's_sign": {"agree": 4, "disagree": 0}, "on_each_pair's_order": {"agree": 6, "disagree": 0}, "mean_difference": 0.005, "mean_absolute_difference_as_percent_of_the_mean_size": 0.6, "mean_absolute_difference_in_changes_between_members_as_percent_of_their_mean_size": 16.9}}}, {"quantity": "the wurtzite phase's d33 with its plane clamped, in pm/V", "methods_and_checks": ["DFT, for one domain at 0 K, from structures that the learned potential PET-MAD proposed. Each functional has its own relaxations. Against measurements, the constants d of stress-free cells in r²SCAN+rVV10 had errors of −22 to +28% (9 values) in AlN and its alloys."], "members": [{"member": "n = 0 (Al48N48)", "r²SCAN+rVV10": 3.92, "r²SCAN": 3.81, "PBEsol": 4.48, "LDA": 4.43, "HSE06": 4.02}, {"member": "n = 2 (Al44B2La2N48)", "r²SCAN+rVV10": 4.3, "r²SCAN": 4.17, "PBEsol": 4.85, "LDA": 4.84, "HSE06": 4.32}, {"member": "n = 4 (Al40B4La4N48)", "r²SCAN+rVV10": 5.17, "r²SCAN": 5.11, "PBEsol": 5.76, "LDA": 5.67, "HSE06": 5.23}, {"member": "n = 6 (Al36B6La6N48)", "note": "Its own record lists a doubt. The wurtzite phase's softest strain has a modulus of 43 GPa in r²SCAN+rVV10, 50 GPa in r²SCAN, 39 GPa in PBEsol, 23 GPa in LDA and 53 GPa in HSE06, so the constants d that involve it are uncertain.", "r²SCAN+rVV10": 5.71, "r²SCAN": 5.59, "PBEsol": 6.45, "LDA": 6.42, "HSE06": 5.75}, {"member": "n = 8 (Al32B8La8N48)", "note": "No value in r²SCAN+rVV10. It stayed polar, but distorted past our own limit of 0.40 Å rms."}], "agreement": {"margin": 0.05, "all methods": {"on_each_member's_sign": {"agree": 4, "disagree": 0}, "on_each_pair's_order": {"agree": 6, "disagree": 0}}, "r²SCAN against r²SCAN+rVV10": {"on_each_member's_sign": {"agree": 4, "disagree": 0}, "on_each_pair's_order": {"agree": 6, "disagree": 0}, "mean_difference": -0.105, "mean_absolute_difference_as_percent_of_the_mean_size": 2.2, "mean_absolute_difference_in_changes_between_members_as_percent_of_their_mean_size": 3.5}, "PBEsol against r²SCAN+rVV10": {"on_each_member's_sign": {"agree": 4, "disagree": 0}, "on_each_pair's_order": {"agree": 6, "disagree": 0}, "mean_difference": 0.61, "mean_absolute_difference_as_percent_of_the_mean_size": 12.8, "mean_absolute_difference_in_changes_between_members_as_percent_of_their_mean_size": 9.6}, "LDA against r²SCAN+rVV10": {"on_each_member's_sign": {"agree": 4, "disagree": 0}, "on_each_pair's_order": {"agree": 6, "disagree": 0}, "mean_difference": 0.565, "mean_absolute_difference_as_percent_of_the_mean_size": 11.8, "mean_absolute_difference_in_changes_between_members_as_percent_of_their_mean_size": 10.6}, "HSE06 against r²SCAN+rVV10": {"on_each_member's_sign": {"agree": 4, "disagree": 0}, "on_each_pair's_order": {"agree": 6, "disagree": 0}, "mean_difference": 0.055, "mean_absolute_difference_as_percent_of_the_mean_size": 1.2, "mean_absolute_difference_in_changes_between_members_as_percent_of_their_mean_size": 4.2}}}, {"quantity": "the wurtzite phase's thickness coupling kt², in %", "methods_and_checks": ["DFT, for one domain at 0 K, from structures that the learned potential PET-MAD proposed. Each functional has its own relaxations. Against measurements, the coupling of stress-free cells in r²SCAN+rVV10 had errors of −4 to +94% (7 values) in AlN and its alloys."], "members": [{"member": "n = 0 (Al48N48)", "r²SCAN+rVV10": 6.8, "r²SCAN": 6.4, "PBEsol": 7.6, "LDA": 7.9, "HSE06": 7.1}, {"member": "n = 2 (Al44B2La2N48)", "r²SCAN+rVV10": 6.7, "r²SCAN": 6.3, "PBEsol": 7.4, "LDA": 7.9, "HSE06": 6.8}, {"member": "n = 4 (Al40B4La4N48)", "r²SCAN+rVV10": 7.9, "r²SCAN": 7.6, "PBEsol": 8.5, "LDA": 8.8, "HSE06": 8.1}, {"member": "n = 6 (Al36B6La6N48)", "r²SCAN+rVV10": 7.2, "r²SCAN": 6.8, "PBEsol": 7.9, "LDA": 8.3, "HSE06": 7.3}, {"member": "n = 8 (Al32B8La8N48)", "note": "No value in r²SCAN+rVV10. It stayed polar, but distorted past our own limit of 0.40 Å rms."}], "agreement": {"margin": 0.15, "all methods": {"on_each_member's_sign": {"agree": 4, "disagree": 0}, "on_each_pair's_order": {"agree": 5, "disagree": 0, "too_close_to_tell": 1}}, "r²SCAN against r²SCAN+rVV10": {"on_each_member's_sign": {"agree": 4, "disagree": 0}, "on_each_pair's_order": {"agree": 5, "disagree": 0, "too_close_to_tell": 1}, "mean_difference": -0.375, "mean_absolute_difference_as_percent_of_the_mean_size": 5.2, "mean_absolute_difference_in_changes_between_members_as_percent_of_their_mean_size": 7.5}, "PBEsol against r²SCAN+rVV10": {"on_each_member's_sign": {"agree": 4, "disagree": 0}, "on_each_pair's_order": {"agree": 5, "disagree": 0, "too_close_to_tell": 1}, "mean_difference": 0.7, "mean_absolute_difference_as_percent_of_the_mean_size": 9.8, "mean_absolute_difference_in_changes_between_members_as_percent_of_their_mean_size": 15.0}, "LDA against r²SCAN+rVV10": {"on_each_member's_sign": {"agree": 4, "disagree": 0}, "on_each_pair's_order": {"agree": 5, "disagree": 0, "too_close_to_tell": 1}, "mean_difference": 1.08, "mean_absolute_difference_as_percent_of_the_mean_size": 15.0, "mean_absolute_difference_in_changes_between_members_as_percent_of_their_mean_size": 22.5}, "HSE06 against r²SCAN+rVV10": {"on_each_member's_sign": {"agree": 4, "disagree": 0}, "on_each_pair's_order": {"agree": 5, "disagree": 0, "too_close_to_tell": 1}, "mean_difference": 0.175, "mean_absolute_difference_as_percent_of_the_mean_size": 2.4, "mean_absolute_difference_in_changes_between_members_as_percent_of_their_mean_size": 17.5}}}, {"quantity": "the wurtzite phase's C33, in GPa", "methods_and_checks": ["DFT, for one domain at 0 K, from structures that the learned potential PET-MAD proposed. Each functional has its own relaxations. Against measurements, the stiffness of stress-free cells in r²SCAN+rVV10 had errors of −16 to +14% (19 values) in AlN and its alloys."], "members": [{"member": "n = 0 (Al48N48)", "r²SCAN+rVV10": 384.0, "r²SCAN": 384.0, "PBEsol": 354.0, "LDA": 371.0, "HSE06": 381.0}, {"member": "n = 2 (Al44B2La2N48)", "r²SCAN+rVV10": 366.0, "r²SCAN": 365.0, "PBEsol": 339.0, "LDA": 354.0, "HSE06": 364.0}, {"member": "n = 4 (Al40B4La4N48)", "r²SCAN+rVV10": 325.0, "r²SCAN": 322.0, "PBEsol": 303.0, "LDA": 318.0, "HSE06": 323.0}, {"member": "n = 6 (Al36B6La6N48)", "r²SCAN+rVV10": 289.0, "r²SCAN": 286.0, "PBEsol": 267.0, "LDA": 280.0, "HSE06": 286.0}, {"member": "n = 8 (Al32B8La8N48)", "note": "No value in r²SCAN+rVV10. It stayed polar, but distorted past our own limit of 0.40 Å rms."}], "agreement": {"margin": 1.5, "all methods": {"on_each_member's_sign": {"agree": 4, "disagree": 0}, "on_each_pair's_order": {"agree": 6, "disagree": 0}}, "r²SCAN against r²SCAN+rVV10": {"on_each_member's_sign": {"agree": 4, "disagree": 0}, "on_each_pair's_order": {"agree": 6, "disagree": 0}, "mean_difference": -1.75, "mean_absolute_difference_as_percent_of_the_mean_size": 0.5, "mean_absolute_difference_in_changes_between_members_as_percent_of_their_mean_size": 3.4}, "PBEsol against r²SCAN+rVV10": {"on_each_member's_sign": {"agree": 4, "disagree": 0}, "on_each_pair's_order": {"agree": 6, "disagree": 0}, "mean_difference": -25.2, "mean_absolute_difference_as_percent_of_the_mean_size": 7.4, "mean_absolute_difference_in_changes_between_members_as_percent_of_their_mean_size": 8.9}, "LDA against r²SCAN+rVV10": {"on_each_member's_sign": {"agree": 4, "disagree": 0}, "on_each_pair's_order": {"agree": 6, "disagree": 0}, "mean_difference": -10.2, "mean_absolute_difference_as_percent_of_the_mean_size": 3.0, "mean_absolute_difference_in_changes_between_members_as_percent_of_their_mean_size": 6.4}, "HSE06 against r²SCAN+rVV10": {"on_each_member's_sign": {"agree": 4, "disagree": 0}, "on_each_pair's_order": {"agree": 6, "disagree": 0}, "mean_difference": -2.5, "mean_absolute_difference_as_percent_of_the_mean_size": 0.7, "mean_absolute_difference_in_changes_between_members_as_percent_of_their_mean_size": 1.2}}}]}